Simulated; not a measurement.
{"formula": "CuBr", "space_group": "F-43m", "property": "Bader charges", "method": {"name": "r²SCAN, with Bader's analysis of the density", "program": "our DFT code", "known_error": "In our tests on over 100 crystals, our DFT code's and VASP's mean charges of an element differed by 0.01 e in the median, and by about 0.3 e at most, in perchlorates, where our DFT code's match a calculation with all the electrons."}, "notes": ["A Bader charge is not an oxidation state: in a salt it's usually smaller, and in an alloy it also counts how the atoms share the space.", "Our own script averages the atoms' charges, and gives any maximum of the density on a bond between two like atoms of a non-metal or metalloid to those atoms.", "The remaining notes are on the crystal's structure and ground state.", "Another structure of this formula, one from Alexandria in space group I4/m, lies 42 meV per atom below the crystal.", "A real form can lie above another if it is made at high pressure or temperature. DFT can also misrank two forms, as r²SCAN puts rutile above anatase, and hcp Co above bcc.", "r²SCAN binds monovalent Cu in halides too weakly against divalent Cu and the metal, by 0.3 to 0.5 eV for each Cu atom in our tests against measurement. So it makes the real CuCl, CuBr and CuI unstable, and halides with less Cu too stable.", "r²SCAN puts Cu's and Ag's filled d levels too high, so such a compound's gap is typically 1 to 2 eV too narrow, and can close."], "structure": {"cell": {"a": 5.655}, "sites": [["Cu", "4a", 0, 0, 0], ["Br", "4c", 0.25, 0.25, 0.25]], "relaxed_in": "r²SCAN", "starting_structure": "a measured one from the Crystallography Open Database"}, "values": {"mean_charges_e": {"Cu": 0.53, "Br": -0.53}, "mean_basin_volumes_Å3": {"Cu": 15.6, "Br": 29.6}}, "ground_state": {"method": "r²SCAN", "program": "our DFT code", "energy_above_hull_meV_per_atom": 48, "magnetic_order": "none"}, "run_times": {"this_property": ["Our DFT code, r²SCAN single point with Bader charges (2 atoms, 1,024 k-points): 3 s on 4 vCPUs (AMD EPYC)."]}}